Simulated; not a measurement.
{"material": "amorphous Ta₅₈Bi₂₅Zn₉Ti₈ oxide", "nominal_atomic_percent": {"Bi": 8.13, "O": 67.48, "Ta": 18.86, "Ti": 2.6, "Zn": 2.93}, "how_its_cells_were_made": "The learned potential PET-MAD-S 1.6 cooled 6 melts of about 100 atoms (starting temperature 4100 to 4500 K) at 91 to 99 K/ps, with its pressure corrected to DFT's, to 45% of their starting temperature, and then to 300 K in a few ps. VASP, in r²SCAN+rVV10 without spin, then relaxed each glass's atoms and volume at 0 K. Springs kept the hot anions from pairing. So fast a quench leaves more disorder than a real glass has, and the composition may really crystallise or unmix.", "cell": "Number 2 of 6. One cell's values scatter about the glass's.", "atoms_in_the_cell": {"Bi": 8, "O": 69, "Ta": 20, "Ti": 2, "Zn": 3}, "structure": {"method": "A learned potential's quench, last relaxed in r²SCAN+rVV10 by our DFT code.", "cubic_cell_side_angstrom": 11.331, "positions_angstrom": {"Bi": [[2.06, 1.61, 2.81], [4.16, 0.5, 6.17], [9.89, 1.55, 10.03], [2.02, 8.24, 7.51], [7.64, 2.23, 1.47], [5.5, 7.34, 7.9], [3.34, 8.87, 1.26], [9.64, 1.22, 4.33]], "O": [[9.92, 1.96, 0.79], [9.31, 7.96, 4.45], [5.34, 0.15, 8.28], [6.2, 4.24, 0.34], [0.21, 3.43, 10.44], [11.32, 7.8, 2.77], [5.0, 10.11, 5.56], [1.08, 9.93, 8.84], [1.38, 2.94, 4.45], [5.08, 9.96, 2.13], [2.11, 8.0, 4.72], [7.94, 4.84, 5.71], [11.05, 0.82, 5.83], [3.8, 7.02, 6.66], [9.66, 3.64, 2.74], [0.39, 4.13, 7.25], [9.32, 4.73, 0.19], [2.72, 6.05, 2.99], [9.65, 7.32, 0.73], [1.58, 6.41, 8.49], [2.7, 10.25, 11.0], [10.65, 5.57, 4.44], [7.56, 9.43, 10.47], [4.96, 9.16, 10.99], [4.01, 4.68, 4.84], [7.48, 0.1, 1.44], [0.64, 1.45, 8.37], [7.31, 6.35, 10.28], [9.73, 9.81, 2.32], [5.81, 2.77, 5.5], [0.69, 0.82, 10.92], [3.74, 4.82, 0.15], [4.61, 6.58, 9.61], [5.71, 0.11, 10.72], [8.04, 0.15, 8.8], [5.14, 2.54, 9.96], [2.13, 6.79, 0.54], [10.29, 10.17, 7.46], [8.75, 10.67, 5.16], [0.02, 0.54, 3.13], [10.95, 7.75, 6.43], [6.3, 4.26, 3.23], [9.88, 5.14, 8.85], [10.0, 3.15, 5.33], [2.07, 10.24, 2.54], [2.18, 10.87, 6.46], [7.39, 8.69, 1.84], [11.32, 9.53, 4.71], [8.09, 6.34, 2.87], [0.52, 9.12, 0.64], [10.15, 10.62, 10.16], [2.92, 2.15, 0.16], [7.24, 2.66, 8.01], [5.41, 2.06, 1.78], [9.55, 7.94, 9.41], [5.73, 5.21, 7.47], [2.23, 3.76, 9.11], [5.35, 6.89, 1.27], [3.93, 1.56, 4.12], [4.95, 7.35, 4.07], [1.17, 3.36, 1.69], [3.04, 0.72, 9.22], [8.11, 8.89, 7.34], [1.49, 5.79, 5.4], [11.33, 6.28, 10.47], [7.72, 1.97, 10.69], [0.3, 5.5, 1.6], [3.56, 3.65, 2.34], [3.91, 9.12, 8.48]], "Ta": [[6.51, 10.03, 0.73], [3.39, 6.53, 4.83], [2.28, 5.06, 1.53], [0.25, 7.28, 4.74], [8.8, 9.66, 9.09], [10.61, 3.74, 1.17], [1.89, 2.07, 9.89], [0.26, 4.09, 5.37], [0.55, 11.32, 7.23], [4.82, 3.31, 3.83], [9.01, 7.97, 2.42], [6.55, 1.33, 9.24], [0.22, 9.94, 2.89], [5.59, 5.95, 11.07], [6.73, 3.92, 6.67], [0.61, 4.91, 8.97], [4.62, 3.04, 0.37], [4.21, 10.52, 9.71], [9.4, 9.18, 5.97], [9.26, 6.22, 10.24]], "Ti": [[0.75, 10.35, 10.58], [0.32, 7.19, 0.7]], "Zn": [[8.8, 4.91, 3.99], [5.12, 9.36, 3.92], [6.18, 6.22, 2.92]]}}, "density": {"method": "The volume that VASP's r²SCAN+rVV10 gave after the learned potential's quench.", "known_error": "It was 4% from the measured density (root mean square) in 45 oxide glasses and dense films.", "g_per_cm3": 7.63}, "thermal_conductivity": {"method": "Calculated by the harmonic theory of Allen and Feldman, in r²SCAN+rVV10 without spin, by our plane-wave PAW DFT code. That relaxed the cell's atoms again at its volume, to 0.003 eV/Å, and found its force constants by perturbation theory, at 500 eV and Γ. They were interpolated to 4×4×4 wavevectors, with the long-ranged forces of the Born charges. A mode's diffusivity sums its couplings to the others by the heat flux, and we gave that sum's delta function a Gaussian's standard deviation of 1 meV, which is four spacings of the lower half of the modes. The modes have Bose–Einstein statistics, and the structure is frozen at every temperature. Anharmonicity, the long free paths of sound waves, any electrons' heat and a film's interfaces are left out.", "known_error": "It usually reads low, and it failed its check on films. For about 55 bulk oxide glasses at room temperature, it gave a median 0.8 of the measured value, and 0.65 to 1.1 for eight in ten. About a quarter of those were measured as diffusivities, which we multiplied by our own heat capacities. For 19 oxide and nitride films the median was 0.8 too, but that range was 0.5 to 1.6, and it predicted the changes between one laboratory's films no better than assuming none. In–Zn and In–Ga–Zn oxides read 0.45 to 0.75, and no oxide of Hf or Zr could be checked. Other temperatures are nearly unchecked, and the cold values can be much lower still, as Si₃N₄'s was at 100 K.", "cautions": ["Some of these results are doubtful; see the notes after them."], "at_300_k_w_per_m_k": 0.615, "along_x_y_and_z_at_300_k_w_per_m_k": [0.608, 0.625, 0.614], "by_temperature_w_per_m_k": {"100 K": 0.309, "150 K": 0.422, "200 K": 0.507, "250 K": 0.569, "300 K": 0.615, "400 K": 0.675, "500 K": 0.709, "600 K": 0.73}, "notes_on_the_results": {"cautions": ["In this cell, some interpolated modes away from Γ are imaginary, and are left out."]}}, "dielectric_response": {"method": "Perturbation theory in r²SCAN+rVV10 by our DFT code, on a shifted 2×2×2 mesh, with the ions' part from the harmonic modes at Γ. One soft mode can dominate that part in a cell.", "known_error": "These weren't themselves checked against measurements. In 356 oxide cells both constants were a median 2% above those of a method in VASP, whose static constant erred by about 25% against measured oxides. That one was 1.6 to 1.8 times too high for five of nine films with much La or Zr, and only 0.4 to 0.6 of the four highest measured constants, those of Nb₂O₅, SrTa₂O₆, LaLuO₃ and a bismuth borate.", "electronic_dielectric_constant": 4.51, "static_dielectric_constant": 22.5, "mean_born_charges_e": {"Bi": 4.39, "O": -2.5, "Ta": 5.99, "Ti": 5.04, "Zn": 2.43}}, "run_times": ["r²SCAN+rVV10 relaxation, perturbation theory with a field and Allen–Feldman sums in our DFT code (102 atoms): 673 s on 16 vCPUs (AMD EPYC)."]}